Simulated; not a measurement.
{"step": "AlHI2* → AlI2* + H*", "face": "NiAl(110)", "about": "Part of a network of reactions for the thermal atomic layer deposition of NiAl on itself. The slab was cut from the crystal at rev-vdW-DF2's lattice (a = 2.881 Å), and is 6.2 Å thick, with its lowest 50% of atoms held and Al and Ni outermost. In rev-vdW-DF2 it had the lowest surface energy of 8 endings of 5 low-index faces that aren't polar, each in its smallest cell, at chemical potentials midway between those of the film's equilibria with its two neighbouring solids. In rev-vdW-DF2's tests of this slab with Cl, CO and an adatom, a finer k-mesh than the energies' moved an energy of adsorption by up to 0.02 eV (1.2%), a wider cell (where the site was the same) by 0.01 eV (1.1%), and more held layers by 0.04 eV (2.9%), where the percentages are of those energies' mean size.", "method": "Plane-wave PAW DFT in our DFT code. rev-vdW-DF2 made the structures and vibrations, from starts that learned potentials proposed, and r²SCAN+rVV10, optB88-vdW and RPBE are single points on those structures. optB88-vdW is close kin to rev-vdW-DF2, so their agreement shows little, and RPBE has no dispersion, so it binds large fragments too weakly. A star marks what is adsorbed. Each fragment is alone in its cell on a clean face, where a film that grows is crowded and rough. Energies are electronic, with no zero-point energy unless they say so. The slab is Al32Ni32, with its lowest 32 atoms held, in a cell of 0.94 nm² by 22.5 Å, with a dipole correction. Its k-mesh is 2×2 shifted for structures and 3×3 for energies, which are extrapolated from a Gaussian smearing of 0.2 eV. Each energy had a search for lower electronic states. rev-vdW-DF2's also tested for a magnet, and the other methods have spin only where it found one. Wavenumbers are with the slab held still, so by the reduced mass the stretch of a bond to one of its atoms is too low, by up to about half where that atom is much the lighter. Reactants and products are each at their lowest found, and apart, from runs that aren't among those timed here. Free molecules and solids were relaxed in rev-vdW-DF2 too, in cells and meshes of their own, and each method has one cutoff for them and the slab. Atoms count as bonded within 1.22 times the sum of their covalent radii plus 0.1 Å, and hollows of different stacking aren't told apart.", "search": "The learned potential PET-MAD began 18 scans and 40 guesses with the bonds half made, and refined the lowest, which it also tried at 24 other places. Another learned potential climbed from 32 copies of the lowest tops. DFT tried 1 of the lowest paths, and a lower one may exist. Moves between sites and conformers are taken to be faster than the step. One calculator jumped between all these structures, which is the likely cause of any warning on its trajectory's energy.", "known_errors": ["Against 15 barriers of small molecules on Ru, Rh, Ir and NiAl, derived from measurements (three are those of functionals that match molecular beams, one of them RPBE), the mean absolute error was 0.41 eV (46% of the mean size) in rev-vdW-DF2, 0.50 (55%) in r²SCAN+rVV10, 0.35 (39%) in optB88-vdW and 0.16 (18%) in RPBE. On average rev-vdW-DF2 put the 7 from the gas 0.56 eV (77%) too low, the 5 splittings on the surface 0.29 eV (31%) too low and the 3 recombinations 0.28 eV (22%) too high. In rev-vdW-DF2, 29 differences between them of over 0.2 eV (0.87 on average) were 58% off, and 86% had the right sign. So rev-vdW-DF2 missed our pass mark (0.2 eV and 25%, with differences under 50% off and 85% right in sign). RPBE met it. Trends between faces are barely tested. No measured case had a halogen, a precursor or a large ligand, or was on Mo or a silicide.", "In all 26 whole reactions that were checked against tabulated enthalpies (of metal halides, carbonyls and RuO₄), all four methods put the way from the gaseous precursor to the film too far uphill, by a mean 1.6 to 1.9 eV a molecule (47% to 57% of the mean size). Their spread doesn't show this error, and how it's shared among the steps is unknown.", "A random 162 steps were searched again on PET-MAD alone, about three times as hard and from another seed. In rev-vdW-DF2 its top was over 0.1 eV lower (about 14% of a typical barrier) in 24, and that much higher in 11. Only 10 of the lower ones were converged saddles that lead to the products, and those were at most 0.5 eV lower.", "As a test of the program alone, VASP made r²SCAN+rVV10 single points on the same structures for 1099 steps of smaller fragments without spin. Its barriers differed from our DFT code's by a mean 0.004 eV (0.6% of their mean size), and by at most 0.03."], "outcome": "The top is a saddle that was converged on DFT's forces, with a negative curvature along its mode. DFT relaxations from its two sides gave the structures before and after it. Those could stop at 0.05 eV/Å, so either may be a shelf and no true minimum.", "top_above_the_reactants_eV": {"rev-vdW-DF2": 0.07, "r²SCAN+rVV10": 0.07, "optB88-vdW": 0.09, "RPBE": 0.06, "range": "0.03 eV, of values near zero (0.02 eV without RPBE)"}, "top_above_the_free_molecule_eV": {"rev-vdW-DF2": -2.11, "r²SCAN+rVV10": -2.43, "optB88-vdW": -2.03, "RPBE": -1.2, "range": "1.23 eV, 63% of their mean size (0.40 eV without RPBE)", "signs": "agree"}, "reaction_energy_eV": {"rev-vdW-DF2": -0.12, "r²SCAN+rVV10": -0.15, "optB88-vdW": -0.1, "RPBE": -0.14, "range": "0.05 eV, 39% of their mean size (0.05 eV without RPBE)", "signs": "agree"}, "rates": {"about": "By transition-state theory, at kT/h over the highest in free energy of the top and the two sides, with no tunnelling, diffusion or count of equivalent paths. Where two fragments meet, a constant is per site, and is to be multiplied by both coverages. The adsorbate's atoms vibrate harmonically on a rigid slab, with imaginary modes and those under 50 cm⁻¹ raised to that, which understates the entropy of what is loosely bound.", "°C": [200, 300, 400], "forward": {"rev-vdW-DF2_zero_point_change_to_the_top_eV": -0.06, "rev-vdW-DF2_prefactor_over_the_top_at_300_°C_per_s": "1.3e+13", "log10_rate_constant_per_s": {"rev-vdW-DF2": [12.9, 13.0, 13.0], "r²SCAN+rVV10": [12.9, 13.0, 13.1], "optB88-vdW": [12.7, 12.8, 12.9], "RPBE": [13.0, 13.1, 13.1], "range": [0.3, 0.3, 0.2], "range_without_RPBE": [0.2, 0.2, 0.2]}}, "backward": {"rev-vdW-DF2_zero_point_change_to_the_top_eV": -0.03, "rev-vdW-DF2_prefactor_over_the_top_at_300_°C_per_s": "9.6e+12", "log10_rate_constant_per_s": {"rev-vdW-DF2": [11.2, 11.5, 11.8], "r²SCAN+rVV10": [10.9, 11.3, 11.6], "optB88-vdW": [11.3, 11.6, 11.9], "RPBE": [11.1, 11.5, 11.7], "range": [0.4, 0.3, 0.3], "range_without_RPBE": [0.4, 0.3, 0.3]}}, "from_the_gas": {"about": "Of an ideal gas that is trapped at every collision, and then either leaves or takes this step, on 15 sites a nm².", "collisions_per_site_and_s_at_10_Pa": [4800.0, 4400.0, 4000.0], "log10_chance_per_collision": {"rev-vdW-DF2": [0.0, 0.0, 0.0], "r²SCAN+rVV10": [0.0, 0.0, 0.0], "optB88-vdW": [0.0, 0.0, 0.0], "RPBE": [0.0, 0.0, 0.0], "range": [0.0, 0.0, 0.0], "range_without_RPBE": [0.0, 0.0, 0.0]}}}, "in_rev-vdW-DF2": {"apart": {"AlHI2*": "Al to 2 Al and 2 Ni; H to 1 Ni; I to 1 Al", "AlI2*": "Al to 2 Al and 2 Ni", "H*": "H to 1 Al and 2 Ni"}, "along_the_path": {"before": {"eV_against_the_top_on_the_structures_mesh": -0.09, "parting_Al1–H2_Å": 1.87, "bonded": "Al to 2 Al and 2 Ni; H to 1 Ni"}, "top": {"eV_against_the_top_on_the_structures_mesh": 0.0, "parting_Al1–H2_Å": 2.45, "bonded": "Al to 2 Al and 2 Ni; H to 1 Ni; I to 1 Al"}, "after": {"eV_against_the_top_on_the_structures_mesh": -0.13, "parting_Al1–H2_Å": 3.12, "bonded": "Al to 2 Al and 2 Ni; H to 2 Ni"}}, "at_the_top": {"bonds_to_the_slab_Å": {"Al1–Ni(s)": [2.4, 2.43], "Al1–Al(s)": [2.84, 2.84], "H2–Ni(s)": [1.55], "I3–Al(s)": [3.24]}, "own_bonds_Å": {"Al1–I3": 2.57, "Al1–I4": 2.56}, "bader_charge_e": 0.04, "bader_charges_e": {"Al1": 1.72, "H2": -0.35, "I3": -0.66, "I4": -0.67}, "work_function_eV": {"clean": 4.89, "with_it": 5.04}, "d_band_centre_of_the_bonded_atoms_when_clean_eV": -1.53, "largest_move_of_a_slab_atom_Å": 0.11, "wavenumbers_cm-1": "348i 15 21 27 49 62 108 139 335 340 352 1611", "structure_Å": "Al1 0.00 0.00 1.86; H2 0.98 2.13 1.15; I3 -1.78 1.27 3.22; I4 1.77 -1.10 3.35; Al(s) 1.76 -1.22 0.00; Al(s) -1.74 1.23 -0.02; Ni(s) -0.76 -1.09 -0.14; Ni(s) 0.84 1.19 -0.08"}}, "notes": ["No barrier was sought between the gas and its adsorbed state."], "run_times": ["a search for a fragment's poses with the learned potential PET-MAD (68 atoms): 317 s on 16 vCPUs (AMD EPYC).", "a search for a step's saddles with the learned potential PET-MAD (68 atoms): 610 s on 16 vCPUs (AMD EPYC).", "rev-vdW-DF2 search for a saddle and its ends in our DFT code, with the learned potential PET-MAD choosing the steps (68 atoms): 193 s on 16 vCPUs (AMD EPYC).", "rev-vdW-DF2 relaxation of a slab in our DFT code (64 atoms): 23 s on 16 vCPUs (AMD EPYC).", "rev-vdW-DF2 single point on a slab in our DFT code, with a search for lower electronic states, 3 runs (64 to 68 atoms): 11 to 268 s each on 16 vCPUs (AMD EPYC).", "r²SCAN+rVV10 single point on a slab in our DFT code, with a search for lower electronic states, 2 runs (64 to 68 atoms): 71 to 135 s each on 16 vCPUs (AMD EPYC).", "optB88-vdW single point on a slab in our DFT code, with a search for lower electronic states, 2 runs (64 to 68 atoms): 18 to 24 s each on 16 vCPUs (AMD EPYC).", "RPBE single point on a slab in our DFT code, with a search for lower electronic states, 2 runs (64 to 68 atoms): 17 to 34 s each on 16 vCPUs (AMD EPYC).", "searches for saddles and their ends with a learned potential, and not DFT (68 atoms): 16 s on one shared H100.", "rev-vdW-DF2 force constants of an adsorbate by finite differences in our DFT code (68 atoms): 280 s on 16 vCPUs (AMD EPYC)."]}